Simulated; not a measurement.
{"formula": "Tl2F3", "space_group": "C2/m", "property": "relaxed structure and formation energy", "method": {"name": "r²SCAN", "program": "our DFT code", "known_error": "On oxides and halides in our tests, it missed measured formation enthalpies by 0.07 eV per atom and volumes by 1% on average. Its competing phases and elements may have used any of our builds. Put on one zero, their energies agreed within 0.13 meV per atom in nine of ten, but about one magnetic run in fifty ended in another state."}, "notes": ["The values with spin–orbit coupling rest on a further run, with no atom moved. All the others leave it out. In our tests on six compounds, our DFT code and VASP differed by 0.01 eV per atom on average in the coupling's effect on the formation energy.", "The hull is built from a list of measured and predicted phases of these elements, in the same method. Most of those were relaxed by a learned potential and then loosely by DFT, which in a few left the potential's cell as it was.", "Without spin–orbit coupling, which lowers free atoms of Tl, Pb, Bi and Po, the cohesive energy is too high.", "A label such as Tl1 counts that element's sites, in the structure's order.", "The formation energy is relative to hcp Tl and F₂ molecules.", "The gap of a halide in r²SCAN is typically 25 to 35% too narrow, by our tests."], "structure": {"cell": {"a": 16.141, "b": 4.527, "c": 5.501, "beta": 99.14}, "sites": [["Tl", "4i", 0.05, 0, 0.3263], ["Tl", "4i", 0.3035, 0, 0.2439], ["F", "4i", 0.0852, 0, 0.971], ["F", "4i", 0.1864, 0, 0.506], ["F", "4i", 0.4152, 0, 0.6556]], "relaxed_in": "r²SCAN", "before_relaxation": {"source": "a calculated one from the Alexandria database", "space_group": "C2/m", "cell": {"a": 16.793, "b": 4.609, "c": 5.564, "beta": 97.48}, "sites": [["Tl", "4i", 0.0503, 0, 0.3232], ["Tl", "4i", 0.3078, 0, 0.2534], ["F", "4i", 0.0827, 0, 0.9602], ["F", "4i", 0.1824, 0, 0.4941], ["F", "4i", 0.4178, 0, 0.6496]]}}, "values": {"formation_energy_eV_per_atom": -1.923, "energy_above_hull_meV_per_atom": 59, "cohesive_energy_eV_per_atom": 3.28, "band_gap_eV": 1.76, "gap_is_direct": false, "least_direct_gap_eV": 2.21, "density_g_per_cm3": 7.8, "volume_Å3_per_atom": 19.84, "magnetic_order": "none", "formation_energy_with_spin_orbit_eV_per_atom": -1.864, "band_gap_with_spin_orbit_eV": 1.77, "least_direct_gap_with_spin_orbit_eV": 2.22, "dimensions_of_bonding": 3, "is_polar": false, "nearest_neighbours_Å": {"Tl–F": 2.12}, "neighbours": {"Tl1": "5 F at 2.12 to 2.51 Å and 1 Tl at 2.69 Å", "Tl2": "4 F (1 at 2.55, 2 at 2.64 and 1 at 2.66 Å) [TlF₄, all to one side, with angles of 65, 72, 89 and 118°]", "F1": "2 Tl at 2.12 and 2.51 Å (106° apart)", "F2": "4 Tl (1 at 2.26, 1 at 2.55 and 2 at 2.64 Å)", "F3": "3 Tl (2 at 2.33 and 1 at 2.66 Å, the nearest two 152° apart)"}, "lowest_mixture_of_other_formulas": [{"formula": "Tl3F5", "space_group": "Pnma", "share_of_atoms": 0.8, "formation_energy_eV_per_atom": -2.007, "structure_is_from": "Alexandria"}, {"formula": "TlF", "space_group": "Pbcm", "share_of_atoms": 0.2, "formation_energy_eV_per_atom": -1.882, "structure_is_from": "the Materials Project"}], "energy_above_that_mixture_meV_per_atom": 59}, "notes_on_the_results": {"notes": ["DFT reaches this structure both by itself and after a learned potential has taken the relaxation's first steps. No distortion of lower symmetry was looked for, except any that an order of spins or orbitals brings, so the crystal may be unstable against one.", "Through its 5 F, Tl1 shares edges with 3 Tl, and corners with 3 Tl (Tl–F–Tl 121 to 152°). Through its 4 F, Tl2 shares edges with 4 Tl, and corners with 3 Tl (Tl–F–Tl 118 to 121°).", "Another structure of this formula, one from the Materials Project in space group Pm-3m, lies 75 meV per atom above the crystal.", "The relaxed crystal is itself among the listed phases, one from Alexandria.", "No moments survive from a start with parallel spins.", "The band gap is indirect, from the zone-boundary point k = (1, 0, 0) to the zone-boundary point k = (1, 0, −0.5). The least direct gap lies at a point near k = (0.43, 0, 0.4). Here k is in the reciprocal axes of the conventional cell."]}, "run_times": {"relaxation_and_ground_state": ["The learned potential PET-MAD, first guess at the structure, which DFT may not use (10 atoms): 20 s on 4 vCPUs (AMD EPYC).", "Our DFT code, r²SCAN single point, 3 runs (10 atoms): from 7 s (48 k-points, spin-polarised) to 9 s (36 k-points) on 4 vCPUs, summing to 25 s.", "Our DFT code, r²SCAN relaxation, 5 runs (10 atoms): from 9 s (48 k-points, 2 steps) to 27 s (48 k-points, 14 steps) on 4 vCPUs (Intel Xeon), summing to 86 s.", "Our DFT code, r²SCAN single point with band energies, 2 runs (10 atoms, 48 k-points): 9 s (bands at 26 k-points) and 20 s (bands at 87 k-points) on 4 vCPUs (Intel Xeon).", "Our DFT code, r²SCAN+SOC single point with band energies (10 atoms, 36 k-points, bands at 11 k-points): 16 s on 4 vCPUs (Intel Xeon 6975P-C).", "Together these used 12 vCPU-minutes."]}}